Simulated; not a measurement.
{"property": "migration barrier of a dopant or an impurity", "host": "Al2O3", "host_structure": "corundum", "guest": "Cu", "defect": "interstitial Cu", "charge": 1, "unpaired_electrons": 0, "choice_of_charge": "A rough first look in r²SCAN tried the charges +2, +1 and 0. This one was taken as the lowest of those over part of the gap. It needn't be the stable one at a given Fermi level.", "definition": "The highest point of the lowest path that was found on which the guest can travel without end in at least one direction, counted from the defect's lowest form (a form is a relaxed local minimum), at a fixed charge and spin. As for diffusion in equilibrium, the path needn't pass through that form, though a guest that starts there has to get out of it first. The guest may take a host atom's site while that atom stays beside it (within 3.3 Å for the lowest form, unless the path has a lower one, and about 4.7 Å on the way, or 0.3 Å more in the larger cell). It leaves out the energy to form the defect, and any trapping at others.", "method": "Plane-wave PAW DFT in our DFT code, on the host's r²SCAN lattice, with the supercell fixed and all atoms free. Forms were relaxed from many starts and joined by climbing-image elastic bands, in r²SCAN at 420 eV, in 80 sites with one mean-value k-point. The search then went on from its low forms and hops in 270 sites with the Γ point. In all it took 69 relaxations and 38 bands in r²SCAN. r²SCAN's barrier is from single points on the deciding structures, at 520 eV with one mean-value k-point. HSE06's adds to each of those the change from r²SCAN to HSE06 in the 80-site cell, where both relaxed the forms and the bands. HSE06 had no search of its own. The barrier has no spin polarisation. Single points at 420 eV, with the searches' k-points, then tested the lowest form and the highest saddle against r²SCAN's triplet and, if that lay under 2.5 eV above, against a start with opposite spins. Warnings about magnetism can come from those. A charged cell has a uniform background, and no correction, which would nearly cancel in a barrier. There is no zero-point, thermal, spin–orbit or added dispersion term.", "known_errors": "Against measured barriers of interstitials, r²SCAN missed 13 in covalent semiconductors, mostly silicon, by 0.11 eV on average (at worst 0.75 too low); 5 of H, Li and He in TiO₂, SnO₂ and In₂O₃ by 0.42 eV on average (at worst 1.15 too low); and 10 loosely measured ones, most in nitrides, by 0.43 eV on average (at worst 1.15 too low). HSE06 did about as well. None was of a halogen or in HfO₂, ZrO₂ or Al₂O₃, and a measured barrier can include trapping or be along a harder direction. The search can miss a lower form or path. A second one, with other random starts and twice the effort, moved 3 of 97 barriers by over 0.1 eV. VASP, on the same structures, came within 0.02 eV of 18 r²SCAN barriers of closed-shell defects in hosts with a gap, on average, and 0.11 at worst.", "migration_barrier_eV": {"r2SCAN": 1.88, "HSE06": 1.86}, "r2SCAN_barrier_is_for_travel": "within the (0 0 1) plane", "directions": {"about": "These are r²SCAN's as relaxed, and those by extent count from form A. Directions and planes are in the conventional cell, and stand for their equivalents, which together may span more dimensions than one path does. All but the lowest had a lighter search, and so are upper bounds.", "r2SCAN_barriers_by_extent_of_travel_eV": {"within the (0 0 1) plane": 1.88, "in all three dimensions": 2.62}}, "path": {"about": "Structures and energies here are r²SCAN's as relaxed, before the final single points, and energies count from form A. A letter stands for all of a form's copies by symmetry, and a hop may be taken either way. Up to five of the lowest forms are listed, with those on the path. Other atoms than those named may lie well off their sites.", "forms": {"A": {"r2SCAN_energy_eV": 0.0, "is": "Cu between the sites. Nearest to the guest are 6 O at 2.06 Å and 2 Al at 2.19 Å."}, "B": {"r2SCAN_energy_eV": 1.07, "is": "Cu 0.4 Å from a site of Al, with a displaced Al atom 2.2 Å from it. Nearest to the guest are 6 O at 1.96 to 2.21 Å and 2 Al at 2.18 to 2.33 Å."}, "C": {"r2SCAN_energy_eV": 1.6, "is": "Cu 0.6 Å from a site of Al, with a displaced Al atom 2.9 Å from it. Nearest to the guest are 3 O at 1.87 to 1.97 Å."}, "D": {"r2SCAN_energy_eV": 2.18, "is": "Cu 0.7 Å from a site of Al, with a displaced Al atom 2.3 Å from it. Nearest to the guest are 4 O at 1.85 to 2.15 Å and 1 Al at 2.31 Å."}}, "hops": [{"hop": 1, "between": ["B", "A"], "largest_moves": "Cu by 2.8 Å and Al by 1.8 Å", "r2SCAN_energies_along_it_eV": [1.07, 1.12, 1.43, 1.62, 1.68, 1.88, 1.16, 0.13, 0.0], "is_the_highest": true}], "a_sequence_of_hops_that_repeats": [1, 1], "at_the_highest_saddle": "Nearest to the guest are 4 O at 1.90 to 2.11 Å, 2 Al at 2.22 to 2.26 Å and 2 O at 2.36 Å."}, "r2SCAN_as_relaxed_by_sites_in_the_supercell_eV": {"80": 1.85, "270": 1.88, "80, for the larger cell's form and saddle": 1.85}, "structures": {"about": "The cells are the host's r²SCAN ones. The atoms are those within 4.5 Å of the guest, in Å from it, as r²SCAN relaxed them. The saddle needn't lie beside the lowest form.", "space_group": "R-3c (167)", "conventional_cell_ang": [[4.759, 0.0, 0.0], [-2.379, 4.121, 0.0], [0.0, 0.0, 12.995]], "supercell_ang": [[-7.138, -12.364, 0.0], [-7.138, 12.364, 0.0], [0.0, -8.242, -12.995]], "lowest_form": ["Cu 0.00 0.00 0.00", "O -1.70 -0.08 -1.15", "O -0.92 1.44 1.15", "O -0.78 -1.52 1.15", "O 0.79 1.52 -1.15", "O 0.92 -1.44 -1.15", "O 1.71 0.08 1.15", "Al 0.00 0.00 2.19", "Al 0.00 0.00 -2.19", "Al -2.42 1.40 -0.25", "Al -2.43 -1.40 0.25", "Al 0.01 2.80 0.25", "Al 0.00 -2.80 -0.25", "Al 2.43 1.40 -0.25", "Al 2.43 -1.40 0.25", "O -3.09 0.12 1.08", "O -1.44 2.74 -1.08", "O -1.65 -2.62 -1.08", "O 1.65 2.62 1.08", "O 1.45 -2.74 1.08", "O 3.10 -0.12 -1.08", "O -1.47 0.02 3.31", "O -0.71 1.28 -3.31", "O -0.75 -1.26 -3.31", "O 0.75 1.26 3.31", "O 0.72 -1.28 3.31", "O 1.47 -0.02 -3.31", "Al -2.39 1.39 2.42", "Al -2.40 -1.38 -2.43", "Al 0.01 2.77 -2.43", "Al 0.00 -2.77 2.42", "Al 2.41 1.38 2.42", "Al 2.40 -1.39 -2.43", "O -3.85 -1.38 -1.08", "O -3.12 2.64 1.08", "O -0.73 -4.02 1.08", "O 0.73 4.02 -1.08", "O 3.12 -2.64 -1.08", "O 3.85 1.38 1.08", "O -4.05 1.49 -1.09", "O -3.31 -2.76 1.09", "O -0.73 4.25 1.09", "O 0.74 -4.25 -1.09", "O 3.32 2.76 -1.09", "O 4.05 -1.49 1.09"], "highest_saddle": ["Cu 0.00 0.00 0.00", "O 1.31 -0.35 1.32", "O 0.40 1.29 -1.34", "O -1.31 1.16 1.08", "O 0.52 -1.67 -1.17", "Al -0.38 -0.33 2.17", "Al -0.46 -0.31 -2.19", "O -1.13 -1.75 1.10", "O -2.03 -0.35 -1.15", "Al -0.34 2.58 0.27", "Al 2.05 -1.66 0.29", "Al 2.14 1.14 -1.29", "O 1.22 2.40 1.12", "Al -2.77 1.14 -0.27", "O 2.76 -0.46 -1.11", "Al -0.38 -3.04 -0.26", "Al -2.77 -1.64 0.23", "Al 2.02 1.12 2.26", "O -1.81 2.49 -1.11", "O 1.07 -3.03 1.06", "O 0.35 0.98 3.28", "O 1.10 -0.27 -3.29", "Al -0.42 2.53 -2.48", "Al 2.01 -1.70 -2.45", "O -3.48 -0.14 1.06", "O -1.12 1.00 -3.35", "O -2.03 -2.88 -1.11", "O 0.30 -1.59 3.35", "O -1.86 -0.26 3.28", "Al -2.77 1.12 2.39", "O 3.51 1.10 1.11", "O -1.15 -1.54 -3.34", "Al -0.39 -3.05 2.41", "O 0.35 3.78 -1.11", "Al -2.80 -1.65 -2.44", "O 2.95 2.64 -1.11", "O 2.73 -2.92 -1.10", "O 3.69 -1.76 1.06", "O -1.13 4.01 1.07", "O -3.49 2.38 1.06", "O 1.27 2.60 -3.27", "O 2.94 -0.26 3.26"]}, "warnings_in_any_run_including_those_set_aside": {"cutoff_below_recommended": "The cutoff of 420 eV is below the recommended 500 eV.", "neb_end_point": "The last end point is at least 1.066 eV higher than another geometry on the same side of the energy maximum, so the barrier from this end point is underestimated."}, "run_times": ["a first look at one charge, with several r²SCAN relaxations side by side, in our DFT code (81 atoms): 156 s on 16 vCPUs (AMD EPYC).", "a stretch of the search, which is many r²SCAN relaxations and elastic bands, in our DFT code, 3 runs (81 to 271 atoms): 278 to 1,595 s each on 16 vCPUs (AMD EPYC).", "r²SCAN single point, in our DFT code, 2 runs (81 atoms): 13 s each on 16 vCPUs (AMD EPYC).", "r²SCAN single point, at the higher cutoff and on the finer mesh, in our DFT code, 2 runs (271 atoms): 36 to 47 s each on 16 vCPUs (AMD EPYC).", "relaxations in r²SCAN and then in HSE06, in our DFT code (81 atoms): 39 s on 16 vCPUs (AMD EPYC).", "elastic bands in r²SCAN and then in HSE06, with their ends' relaxations, in our DFT code (81 atoms): 202 s on 16 vCPUs (AMD EPYC).", "HSE06 single point, in our DFT code (81 atoms): 26 s on 16 vCPUs (AMD EPYC).", "r²SCAN single points that test a closed shell against spin-polarised states, in our DFT code, 3 runs (81 to 271 atoms): 27 to 158 s each on 16 vCPUs (AMD EPYC)."]}